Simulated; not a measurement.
{"formula": "Y2SCl4", "space_group": "C2/c", "property": "electric field gradients and quadrupole couplings", "method": {"name": "r²SCAN", "program": "dft", "known_error": "In our tests on 74 crystals, 83 quadrupole couplings of various elements lay typically 10% from the measured ones, and within 25% four times in five, though small ones can be far off."}, "notes": ["The gradients are for atoms at rest. Vzz is the tensor's principal value of largest size. A coupling is the size of eQVzz/h, for the isotope's tabulated quadrupole moment Q (Stone, IAEA, INDC(NDS)-0833, 2021). A site's number counts its element's sites in the structure's order.", "The remaining notes are on the crystal's structure and ground state.", "The gap of a halide in r²SCAN is typically 25 to 35% too narrow, by our tests."], "caution": "Some of these results are doubtful; see the notes after them.", "structure": {"cell": {"a": 15.289, "b": 6.304, "c": 6.85, "beta": 98.04}, "sites": [["Y", "8f", 0.1081, 0.2035, 0.0775], ["S", "4e", 0, 0.9375, 0.25], ["Cl", "8f", 0.0916, 0.4043, 0.4192], ["Cl", "8f", 0.2177, 0.0813, 0.8186]], "relaxed_in": "r²SCAN", "starting_structure": "a calculated one from the Open Quantum Materials Database"}, "values": {"sites": {"Y": {"Vzz_1e21_V_per_m2": 5.18, "asymmetry": 0.96}, "S": {"Vzz_1e21_V_per_m2": 1.78, "asymmetry": 0.03, "isotope": "33S", "quadrupole_coupling_size_MHz": 2.99, "highest_NQR_line_MHz": 1.5}, "Cl1": {"Vzz_1e21_V_per_m2": 7.12, "asymmetry": 0.6, "Vzz_axis": "at 17° to its shortest bond (to Y)", "isotope": "35Cl", "quadrupole_coupling_size_MHz": 14.1, "highest_NQR_line_MHz": 7.45}, "Cl2": {"Vzz_1e21_V_per_m2": -7.81, "asymmetry": 0.44, "Vzz_axis": "at 86° to its shortest bond (to Y)", "isotope": "35Cl", "quadrupole_coupling_size_MHz": 15.4, "highest_NQR_line_MHz": 7.96}}}, "ground_state": {"method": "r²SCAN", "program": "dft", "energy_above_hull_meV_per_atom": 11, "magnetic_order": "none"}, "notes_on_the_results": {"notes": ["By Löwdin's projections, Cl1's p orbital along the axis of Vzz holds 1.75 electrons, and the two across it 1.87 each on average; Cl2's p orbital along the axis of Vzz holds 1.90 electrons, and the two across it 1.79 each on average. These counts move charge from anions to cations, so they compare only between sites with like neighbours, and to about 0.03 electron. In our tests an imbalance of under 0.2 electron followed the gradient poorly.", "Where the asymmetry is near 1, Vzz's sign and axis say little."]}, "run_times": {"this_property": ["r²SCAN single point with electric field gradients (14 atoms, 120 k-points): 24 s on 4 vCPUs (Intel Xeon).", "r²SCAN single point (14 atoms, 120 k-points): 25 s on 4 vCPUs (Intel Xeon).", "Together these used 3.3 vCPU-minutes."]}}